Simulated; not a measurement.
{"formula": "C8H18O12U", "space_group": "P-1", "property": "Bader charges", "method": {"name": "r²SCAN+rVV10, with Bader's analysis of the density", "program": "our DFT code", "known_error": "In our tests on over 100 crystals, our DFT code's and VASP's mean charges of an element differed by 0.01 e in the median, and by about 0.3 e at most, in perchlorates, where our DFT code's match a calculation with all the electrons."}, "notes": ["Sites are numbered by element in the order of the structure's list, and are given only where an element's atoms differ by 0.05 e or more.", "A Bader charge is not an oxidation state: in a salt it's usually smaller, and in an alloy it also counts how the atoms share the space.", "Our own script averages the atoms' charges, and gives any maximum of the density on a bond between two like atoms of a non-metal or metalloid to those atoms.", "The values leave out spin–orbit coupling.", "The remaining notes are on the crystal's structure and ground state.", "In a crystal of molecules, the gap in r²SCAN+rVV10 was typically 35 to 45% narrower than by G₀W₀ in our tests.", "With spin–orbit coupling a gap in r²SCAN+rVV10 is usually too narrow, so it needn't be nearer the real one than the gap without."], "values": {"mean_charges_e": {"U": 3.09, "H": 0.27, "C": 0.8, "O": -1.2}, "charges_of_unlike_sites_e": {"H1": 0.08, "H2": 0.09, "H3": 0.06, "H4": 0.66, "H5": 0.09, "H6": 0.08, "H7": 0.07, "H8": 0.65, "H9": 0.64, "C1": 1.64, "C2": -0.06, "C3": -0.03, "C4": 1.67, "O1": -0.91, "O2": -1.25, "O3": -1.25, "O4": -1.23, "O5": -1.26, "O6": -1.27}, "mean_basin_volumes_Å3": {"U": 14.5, "H": 4.7, "C": 7.7, "O": 16.1}}, "structure": {"cell": {"a": 6.859, "b": 7.479, "c": 7.948, "alpha": 92.88, "beta": 116, "gamma": 98.61}, "sites": [["U", "1a", 0, 0, 0], ["H", "2i", 0.0539, 0.4193, 0.7362], ["H", "2i", 0.1898, 0.5675, 0.6346], ["H", "2i", 0.1916, 0.2006, 0.5291], ["H", "2i", 0.2533, 0.4911, 0.2146], ["H", "2i", 0.3398, 0.5224, 0.8663], ["H", "2i", 0.344, 0.0285, 0.5433], ["H", "2i", 0.3588, 0.1421, 0.754], ["H", "2i", 0.4478, 0.2195, 0.2744], ["H", "2i", 0.5006, 0.139, 0.1137], ["C", "2i", 0.1186, 0.7027, 0.8349], ["C", "2i", 0.1775, 0.5414, 0.7641], ["C", "2i", 0.3475, 0.1578, 0.615], ["C", "2i", 0.4683, 0.7, 0.374], ["O", "2i", 0.0726, 0.8935, 0.2081], ["O", "2i", 0.0723, 0.306, 0.1734], ["O", "2i", 0.2525, 0.8539, 0.9034], ["O", "2i", 0.3653, 0.5922, 0.2122], ["O", "2i", 0.3799, 0.1646, 0.1404], ["O", "2i", 0.4175, 0.6806, 0.5031]], "relaxed_in": "r²SCAN+rVV10", "starting_structure": "a measured one from the Crystallography Open Database"}, "ground_state": {"method": "r²SCAN+rVV10", "program": "our DFT code", "energy_above_hull_meV_per_atom": 90, "magnetic_order": "none"}, "notes_on_the_results": {"notes": ["The remaining notes are on the crystal's structure and ground state.", "Its volume ends 9% smaller than in the measured structure from which it began. The calculation leaves out thermal and zero-point expansion."]}, "run_times": {"this_property": ["Our DFT code, r²SCAN+rVV10 single point with Bader charges (39 atoms, 120 k-points): 25 s on 16 vCPUs (AMD EPYC)."]}}